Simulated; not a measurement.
{"formula": "CsNa2MnO4", "space_group": "I-42m", "property": "Bader charges", "method": {"name": "r²SCAN+U (U = 1.7 eV on Mn), with Bader's analysis of the density", "program": "our DFT code", "known_error": "In our tests on over 100 crystals, our DFT code's and VASP's mean charges of an element differed by 0.01 e in the median, and by about 0.3 e at most, in perchlorates, where our DFT code's match a calculation with all the electrons."}, "notes": ["A Bader charge is not an oxidation state: in a salt it's usually smaller, and in an alloy it also counts how the atoms share the space.", "Our own script averages the atoms' charges, and gives any maximum of the density on a bond between two like atoms of a non-metal or metalloid to those atoms.", "The remaining notes are on the crystal's structure and ground state.", "In our tests on oxides, the gap in r²SCAN with a U missed measured ones by 0.5 eV on average, and was about as often too wide as too narrow.", "r²SCAN+U can choose the wrong magnetic order, or give one to a crystal that really has none."], "values": {"mean_charges_e": {"Cs": 0.83, "Na": 0.89, "Mn": 1.96, "O": -1.14}, "mean_basin_volumes_Å3": {"Cs": 32.3, "Na": 9.4, "Mn": 7.9, "O": 18.2}}, "structure": {"cell": {"a": 5.861, "c": 7.684}, "sites": [["Cs", "2a", 0, 0, 0], ["Na", "4d", 0, 0.5, 0.25], ["Mn", "2b", 0, 0, 0.5], ["O", "8i", 0.1662, 0.1662, 0.3708]], "relaxed_in": "r²SCAN+U (U = 1.7 eV on Mn)", "starting_structure": "a calculated one, made by putting other elements into a structure from the Materials Project or the Crystallography Open Database and relaxing it with the learned potential PET-OMat"}, "ground_state": {"method": "r²SCAN+U", "program": "our DFT code", "energy_above_hull_meV_per_atom": 30, "magnetic_order": "antiferromagnetic"}, "run_times": {"this_property": ["Our DFT code, r²SCAN+U single point with Bader charges (16 atoms, 192 k-points, spin-polarised): 42 s on 16 vCPUs (AMD EPYC)."]}}